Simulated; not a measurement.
{"series": "Guests as interstitials at the coincidence interface of Si-terminated NiSi2(111) with Si-terminated 3C-SiC(111)", "what_changes": "the guest", "about": "These values are gathered from the members' own records, and the series may have further members that aren't given here. A pair of members is compared in the methods that have both. The methods disagree on it if two put it in opposite orders, each by more than any stated margin, and it's otherwise too close to tell if one is within that margin. Signs are counted likewise. A percentage is null where the mean size is within the margin. Agreement between methods doesn't show that they're right.", "quantities": [{"quantity": "segregation energy, in eV: the guest's lowest form at the interface less its lowest in the bulk, so negative where it's bound", "methods_and_checks": ["r²SCAN relaxations, from a learned potential's search, with the other methods as single points on those structures, scaled to their own lattices. They're at 0 K, with one guest in a small periodic cell. A guest is kept to its named sort of site, in the bulk too, though it may prefer another. In our tests on 6 cases at interfaces, twice the area moved the lowest segregation energy by 0.04 eV on average (8% of the mean size, and at most 0.11 eV), and the change in the work of separation by 0.07 eV on average (8% of the mean size, and at most 0.18 eV). Harder searches on other potentials found a form over 0.05 eV lower, in the bulk or at the interface, in none of 20 random cases, and on the faces in 4 of 20. None of those tests had a compound wire or SiO2. An added guest in a conducting compound has many forms. Too few measurements could be compared to pass or fail our segregation energies at interfaces. Against the only one, a loosely measured enthalpy at Al's interface with Al₂O₃, r²SCAN bound the guest too weakly, by 57% of the measured size."], "members": [{"member": "H as an interstitial", "r²SCAN": -1.35, "PBEsol": -1.14, "RPBE": -1.19}, {"member": "C as an interstitial", "r²SCAN": -1.87, "PBEsol": -1.62, "RPBE": -1.67}, {"member": "N as an interstitial", "r²SCAN": -1.96, "PBEsol": -1.72, "RPBE": -1.82}, {"member": "O as an interstitial", "r²SCAN": -2.3, "PBEsol": -2.02, "RPBE": -2.09}, {"member": "F as an interstitial", "r²SCAN": -2.23, "PBEsol": -1.81, "RPBE": -2.22}], "agreement": {"margin": 0.05, "all methods": {"on_each_member's_sign": {"agree": 5, "disagree": 0}, "on_each_pair's_order": {"agree": 9, "disagree": 1}}, "PBEsol against r²SCAN": {"on_each_member's_sign": {"agree": 5, "disagree": 0}, "on_each_pair's_order": {"agree": 10, "disagree": 0}, "mean_difference": 0.28, "mean_absolute_difference_as_percent_of_the_mean_size": 14.4, "mean_absolute_difference_in_changes_between_members_as_percent_of_their_mean_size": 20.4}, "RPBE against r²SCAN": {"on_each_member's_sign": {"agree": 5, "disagree": 0}, "on_each_pair's_order": {"agree": 9, "disagree": 1}, "mean_difference": 0.144, "mean_absolute_difference_as_percent_of_the_mean_size": 7.4, "mean_absolute_difference_in_changes_between_members_as_percent_of_their_mean_size": 20.4}}}, {"quantity": "change in the ideal work of separation, in eV for each guest, when the interface is parted into two free faces, with the guest on the face of the wire", "methods_and_checks": ["r²SCAN relaxations, from a learned potential's search, with the other methods as single points on those structures, scaled to their own lattices. They're at 0 K, with one guest in a small periodic cell. A guest is kept to its named sort of site, in the bulk too, though it may prefer another. In our tests on 6 cases at interfaces, twice the area moved the lowest segregation energy by 0.04 eV on average (8% of the mean size, and at most 0.11 eV), and the change in the work of separation by 0.07 eV on average (8% of the mean size, and at most 0.18 eV). Harder searches on other potentials found a form over 0.05 eV lower, in the bulk or at the interface, in none of 20 random cases, and on the faces in 4 of 20. None of those tests had a compound wire or SiO2. An added guest in a conducting compound has many forms. This sort missed its lab check, of the sign of a guest's effect on adhesion. With the guest in the lowest form that counted on either face, r²SCAN (in some cases r²SCAN+rVV10) had the right sign in 12 of 13 cases where it lowers a measured adhesion, and in 6 of 11 where it raises one (3 of 11 before we found values on oxides' faces unsound, and stopped counting them). With the guest kept on the wire's face those were 9 of 13 and 9 of 11. Most of the measurements are loose, and a bare face can be far more reactive than a real one."], "members": [{"member": "H as an interstitial", "note": "In r²SCAN, PBEsol and RPBE, on the faces, the cell without the guest is magnetic, and the guest can change its moments. The clean NiSi2 parts more easily within itself, so this isn't where the joint would break, and its own atoms may also gain by staying on the other face. ", "r²SCAN": -0.82, "PBEsol": -0.57, "RPBE": -0.7}, {"member": "C as an interstitial", "note": "In r²SCAN, PBEsol and RPBE, on the faces, the cell without the guest is magnetic, and the guest can change its moments. The clean NiSi2 parts more easily within itself, so this isn't where the joint would break, and its own atoms may also gain by staying on the other face. ", "r²SCAN": 0.35, "PBEsol": 0.24, "RPBE": 0.36}, {"member": "N as an interstitial", "note": "In r²SCAN, PBEsol and RPBE, on the faces, the cell without the guest is magnetic, and the guest can change its moments. The clean NiSi2 parts more easily within itself, so this isn't where the joint would break, and its own atoms may also gain by staying on the other face. ", "r²SCAN": 0.95, "PBEsol": 0.71, "RPBE": 0.8}, {"member": "O as an interstitial", "note": "In r²SCAN, PBEsol and RPBE, on the faces, the cell without the guest is magnetic, and the guest can change its moments. The clean NiSi2 parts more easily within itself, so this isn't where the joint would break, and its own atoms may also gain by staying on the other face. ", "r²SCAN": 0.88, "PBEsol": 0.6, "RPBE": 0.63}, {"member": "F as an interstitial", "note": "In r²SCAN, PBEsol and RPBE, on the faces, the cell without the guest is magnetic, and the guest can change its moments. The clean NiSi2 parts more easily within itself, so this isn't where the joint would break, and its own atoms may also gain by staying on the other face. ", "r²SCAN": -1.96, "PBEsol": -1.88, "RPBE": -1.69}], "agreement": {"margin": 0.05, "all methods": {"on_each_member's_sign": {"agree": 5, "disagree": 0}, "on_each_pair's_order": {"agree": 10, "disagree": 0}}, "PBEsol against r²SCAN": {"on_each_member's_sign": {"agree": 5, "disagree": 0}, "on_each_pair's_order": {"agree": 10, "disagree": 0}, "mean_difference": -0.06, "mean_absolute_difference_as_percent_of_the_mean_size": 19.4, "mean_absolute_difference_in_changes_between_members_as_percent_of_their_mean_size": 18.4}, "RPBE against r²SCAN": {"on_each_member's_sign": {"agree": 5, "disagree": 0}, "on_each_pair's_order": {"agree": 10, "disagree": 0}, "mean_difference": 0.0, "mean_absolute_difference_as_percent_of_the_mean_size": 16.1, "mean_absolute_difference_in_changes_between_members_as_percent_of_their_mean_size": 17.4}}}, {"quantity": "change in the ideal work of separation, in eV for each guest, when the interface is parted into two free faces, with the guest on the face of the other material", "methods_and_checks": ["r²SCAN relaxations, from a learned potential's search, with the other methods as single points on those structures, scaled to their own lattices. They're at 0 K, with one guest in a small periodic cell. A guest is kept to its named sort of site, in the bulk too, though it may prefer another. In our tests on 6 cases at interfaces, twice the area moved the lowest segregation energy by 0.04 eV on average (8% of the mean size, and at most 0.11 eV), and the change in the work of separation by 0.07 eV on average (8% of the mean size, and at most 0.18 eV). Harder searches on other potentials found a form over 0.05 eV lower, in the bulk or at the interface, in none of 20 random cases, and on the faces in 4 of 20. None of those tests had a compound wire or SiO2. An added guest in a conducting compound has many forms. This sort missed its lab check, of the sign of a guest's effect on adhesion. With the guest in the lowest form that counted on either face, r²SCAN (in some cases r²SCAN+rVV10) had the right sign in 12 of 13 cases where it lowers a measured adhesion, and in 6 of 11 where it raises one (3 of 11 before we found values on oxides' faces unsound, and stopped counting them). With the guest kept on the wire's face those were 9 of 13 and 9 of 11. Most of the measurements are loose, and a bare face can be far more reactive than a real one."], "members": [{"member": "H as an interstitial", "note": "In r²SCAN, PBEsol and RPBE, on the faces, the cell without the guest is magnetic, and the guest can change its moments. The clean NiSi2 parts more easily within itself, so this isn't where the joint would break, and its own atoms may also gain by staying on the other face. ", "r²SCAN": -1.9, "PBEsol": -1.73, "RPBE": -1.85}, {"member": "C as an interstitial", "note": "In r²SCAN, PBEsol and RPBE, on the faces, the cell without the guest is magnetic, and the guest can change its moments. The clean NiSi2 parts more easily within itself, so this isn't where the joint would break, and its own atoms may also gain by staying on the other face. ", "r²SCAN": -0.62, "PBEsol": -1.13, "RPBE": -0.68}, {"member": "N as an interstitial", "note": "In r²SCAN, PBEsol and RPBE, on the faces, the cell without the guest is magnetic, and the guest can change its moments. The clean NiSi2 parts more easily within itself, so this isn't where the joint would break, and its own atoms may also gain by staying on the other face. ", "r²SCAN": -0.57, "PBEsol": -1.13, "RPBE": -0.76}, {"member": "O as an interstitial", "note": "In r²SCAN, PBEsol and RPBE, on the faces, the cell without the guest is magnetic, and the guest can change its moments. The clean NiSi2 parts more easily within itself, so this isn't where the joint would break, and its own atoms may also gain by staying on the other face. ", "r²SCAN": -0.38, "PBEsol": -0.88, "RPBE": -0.59}, {"member": "F as an interstitial", "note": "In r²SCAN, PBEsol and RPBE, on the faces, the cell without the guest is magnetic, and the guest can change its moments. The clean NiSi2 parts more easily within itself, so this isn't where the joint would break, and its own atoms may also gain by staying on the other face. ", "r²SCAN": -3.13, "PBEsol": -3.07, "RPBE": -2.86}], "agreement": {"margin": 0.05, "all methods": {"on_each_member's_sign": {"agree": 5, "disagree": 0}, "on_each_pair's_order": {"agree": 9, "disagree": 0, "too_close_to_tell": 1}}, "PBEsol against r²SCAN": {"on_each_member's_sign": {"agree": 5, "disagree": 0}, "on_each_pair's_order": {"agree": 9, "disagree": 0, "too_close_to_tell": 1}, "mean_difference": -0.268, "mean_absolute_difference_as_percent_of_the_mean_size": 27.3, "mean_absolute_difference_in_changes_between_members_as_percent_of_their_mean_size": 29.7}, "RPBE against r²SCAN": {"on_each_member's_sign": {"agree": 5, "disagree": 0}, "on_each_pair's_order": {"agree": 9, "disagree": 0, "too_close_to_tell": 1}, "mean_difference": -0.028, "mean_absolute_difference_as_percent_of_the_mean_size": 11.8, "mean_absolute_difference_in_changes_between_members_as_percent_of_their_mean_size": 17.6}}}]}